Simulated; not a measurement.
{"formula": "WSe2", "space_group": "P6_3/mmc", "property": "relaxed structure and ground state", "method": {"name": "PBEsol", "program": "dft", "in_general": "The crystal is relaxed with density functional theory in a plane-wave PAW code, using PBEsol, a GGA functional, with spin. DFT starts from a learned potential's guess (PET-MAD or PET-OMat) where that lies near the starting structure, and from the starting structure too where the guess goes far. A few collinear magnetic orders are tried wherever a moment survives, and the relaxation keeps the starting symmetry unless such an order lowers it. All this is at 0 K, for perfectly ordered crystals, without zero-point energy, spin–orbit coupling, a Hubbard U or long-range dispersion forces."}, "structure": {"cell": {"a": 3.271, "c": 13.224}, "sites": [["W", "2c", "1/3", "2/3", 0.25], ["Se", "4f", "1/3", "2/3", 0.6234]], "relaxed_in": "PBEsol", "starting_structure": "a measured one from the Crystallography Open Database", "before_relaxation": {"space_group": "P6_3/mmc", "cell": {"a": 3.282, "c": 12.96}, "sites": [["W", "2c", "1/3", "2/3", 0.25], ["Se", "4f", "1/3", "2/3", 0.6211]]}}, "values": {"volume_Å3_per_atom": 20.42, "density_g_per_cm3": 9.26, "formation_energy_eV_per_atom": -0.596, "band_gap_eV": 1.02, "least_direct_gap_eV": 1.6, "magnetic_order": "none"}, "measured": ["Measured at an unlisted temperature: a = 3.282 Å and c = 12.960 Å (Schutte et al., Journal of Solid State Chemistry, 1987; COD 9012193). The relaxed volume is 1.4% larger. In the measured cell, the relaxed fractional coordinates put every atom within 0.03 Å of its measured place."], "notes_on_the_results": {"notes": ["Relaxed WSe₂: space group P6_3/mmc, 6 atoms in the primitive cell, 20.42 Å³ per atom, 9.26 g/cm³", "Neighbours: W has 6 Se at 2.52 Å and 6 W at 3.27 Å [WSe₆ trigonal prism]. Se has 3 W at 2.52 Å.", "The strongest bonds, judged by their lengths, form layers, and the shortest contact between those is Se–Se at 3.77 Å.", "Formation energy: −0.596 eV per atom, from bcc W (space group Im-3m) and trigonal Se (space group P3_121).", "Magnetism: no moments survive from a start with parallel spins.", "Band gap (PBEsol): 1.02 eV, indirect, from Γ to a point near k = (0.18, 0.18, 0). The least direct gap is 1.60 eV, at K. Here k is in the reciprocal axes of the conventional cell."]}, "run_times": {"this_calculation": ["PBEsol single point (6 atoms, 98 k-points, spin-polarised): 5 s on 4 vCPUs (Intel Xeon).", "PBEsol relaxation, 3 runs (6 atoms): from 6 s (432 k-points, 4 steps) to 12 s (98 k-points, 9 steps) on 4 vCPUs, summing to 27 s.", "PBEsol single point with band energies, 3 runs (6 atoms, 98 k-points): from 6 s (bands at 27 k-points) to 9 s (bands at 79 k-points) on 4 vCPUs (Intel Xeon), summing to 21 s.", "Together these used 3.5 vCPU-minutes."]}}